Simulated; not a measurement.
{"formula": "Co3Pa(BO3)4", "space_group": "C2", "property": "refractive index and optical absorption", "method": {"name": "r²SCAN+U by independent particles, moved to HSE06's gap, without excitons, local fields, phonons or spin–orbit coupling", "program": "dft", "known_error": "We have no test on magnets, and in our tests on 54 other crystals with direct gaps over 1.2 eV, it missed the refractive index measured below the gap by 3% on average."}, "notes": ["In a magnet one shift for all transitions is crude, and those within an ion's own shell, which colour many such crystals, are missing. If p, d or f levels of Pa form a band edge, spin–orbit coupling mixes them, which can brighten a weak or forbidden transition, though not one that parity forbids, and can shrink the spread between polarisations. r²SCAN+U misplaces the f levels of Pa, so the transitions from or to them are unreliable.", "The onsets share the error of HSE06's gap. In our tests on 44 magnetic insulators of 3d metals, HSE06 missed the measured gap, mostly an edge of absorption, by 0.7 eV on average, and was usually too wide.", "The remaining notes are on the crystal's structure and ground state.", "Few compounds of Pa have been made, so a missing competing phase is likelier than usual.", "In our tests on oxides, the gap in r²SCAN with a U missed measured ones by 0.5 eV on average, and was about as often too wide as too narrow.", "r²SCAN+U can choose the wrong magnetic order, or give one to a crystal that really has none.", "With a U, an order of the d orbitals can distort a crystal far more than it really does."], "caution": "The crystal's structure or ground state is in some doubt; see the notes after the results.", "structure": {"cell": {"a": 7.899, "b": 9.293, "c": 6.025, "beta": 114.28}, "sites": [["Co", "2a", 0, 0, 0], ["Co", "4c", 0.2144, 0.3328, 0.5309], ["Pa", "2a", 0, 0.5973, 0], ["B", "2b", 0, 0.0534, 0.5], ["B", "2b", 0, 0.6042, 0.5], ["B", "4c", 0.2249, 0.2868, 0.0524], ["O", "2b", 0, 0.1985, 0.5], ["O", "2b", 0, 0.4619, 0.5], ["O", "4c", 0.06, 0.9795, 0.3448], ["O", "4c", 0.0847, 0.6752, 0.3718], ["O", "4c", 0.1658, 0.3893, 0.1685], ["O", "4c", 0.1755, 0.8256, 0.0783], ["O", "4c", 0.216, 0.1386, 0.0657]], "relaxed_in": "r²SCAN+U (U = 2.3 eV on Co)", "starting_structure": "a calculated one from the Alexandria database"}, "values": {"refractive_index_at_long_wavelengths": 2.09, "electronic_permittivity": 4.38, "refractive_index_at_589_nm": 2.36, "refractive_index_at_589_nm_by_polarisation": {"nearly perpendicular to the bc plane": 2.12, "along b": 2.27, "at 3° from c": 2.69}, "birefringence_at_long_wavelengths": 0.244, "birefringence_at_589_nm": 0.567, "abbe_number": null, "onset_of_direct_absorption_at_1_per_μm_eV": 2.02, "onset_above_band_gap_eV": 0.01, "onset_of_direct_absorption_at_10_per_μm_eV": 2.94, "direct_absorption_at_589_nm_per_μm": 6.0, "efficiency_of_an_ideal_solar_cell_0.5_μm_thick_by_direct_absorption_percent": 22.2}, "ground_state": {"method": "r²SCAN+U", "program": "dft", "energy_above_hull_meV_per_atom": 117, "magnetic_order": "antiferromagnetic", "kind_of_order_is_decided_in_this_method": false}, "notes_on_the_results": {"notes": ["Every transition is moved up by 0.97 eV, which makes the least direct gap 2.02 eV, as in HSE06. That is also its band gap, to within 0.02 eV.", "The transition across r²SCAN+U's least direct gap is weak: its Kane energy 2|p|²/m is 0.04 eV, as a mean over polarisations. No transition at that point up to 3.0 eV higher has a mean Kane energy of 1 eV.", "Some polarisation reaches 1 per μm at 2.02 eV, and at 2.16 eV all of them do, a spread of 0.14 eV. The first polarisation lies at 8° from c and the last nearly perpendicular to the bc plane, 88° apart.", "Up to 9 eV, the mean ε₂, smoothed by 0.1 eV, has peaks of 2.1 at 3.8 eV and 2.3 at 5.1 eV.", "Light of 589 nm lies above the direct gap, so the index there is the real part of a complex one, which we haven't tested and which can change fast with the wavelength. The mean index doesn't rise from 656 nm to 486, where it is 2.29 and 2.29, so it has no Abbe number.", "Sunlight (AM1.5G) offers 14.4 mA/cm² above the band gap of 2.01 eV, of which a film 500 nm thick on a mirror, with no reflection at its front, absorbs 14.1. With only the radiative loss of a perfect absorber with that gap, a film's efficiency would be 22.2%.", "The remaining notes are on the crystal's structure and ground state.", "The crystal's relaxation began in space group R32 with 20 atoms in the primitive cell, and didn't keep that symmetry."]}, "run_times": {"this_property": ["HSE06 single point with band energies (40 atoms, 30 k-points, bands at 4 k-points, spin-polarised): 17 min on 32 vCPUs (Intel Xeon).", "r²SCAN+U single point with independent-particle optics, 2 runs (40 atoms, 96 k-points, spin-polarised): 8.1 min (1 k-point for the optics, 103 empty bands) and 50 min (152 empty bands, k·p interpolation between the k-points) on 16 vCPUs (Intel Xeon).", "Together these used 24 vCPU-hours."]}}